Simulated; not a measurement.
{"formula": "SrMoO4", "space_group": "I4_1/a", "property": "cell", "units": {"volume": "Å³ per atom", "a": "Å", "c": "Å"}, "notes": ["The measured volume is a single paper's, mostly at room temperature, and other papers' can differ from it by 1 or 2%.", "A calculated cell leaves out zero-point and thermal expansion, unless its method names them.", "The starting structure is a measured one from the Crystallography Open Database, with 12 atoms in the primitive cell.", "The ground states with a U are in PBE+U (U = 4.38 eV on Mo).", "A method without structure_from relaxed the crystal itself. Its time sums all of its runs on this crystal, with any search of magnetic orders. A method with structure_from starts from that ground state, whose runs its time leaves out, and so does one with relaxed_again_from, which then relaxes the crystal by its own method. Runs on elements and free atoms, which many crystals share, are mostly left out too. Machines differ, so like runs' times can differ severalfold. K-points are counted before symmetry."], "calculated": {"learned potentials": [{"method": "PET-MAD (a learned potential that was trained on r²SCAN), at its own relaxed structure and not DFT's", "program": "UPET 0.3.1; MACE 0.3.16; ASE 3.30", "calculation": "a look by learned potentials", "values": {"volume": 14.6}, "vCPU_hours": 0.96, "longest_run": "The learned potentials MACE-MPA-0, PET-MAD, PET-OMat and PET-OMATPES, relaxation in each (70 atoms): 1.8 min on 4 vCPUs (AMD EPYC)", "time_is_shared_with": ["PET-OMATPES"]}, {"method": "PET-OMATPES (a learned potential that was trained on r²SCAN), at its own relaxed structure and not DFT's", "program": "UPET 0.3.1; MACE 0.3.16; ASE 3.30", "calculation": "a look by learned potentials", "values": {"volume": 14.63}, "vCPU_hours": 0.96, "longest_run": "The learned potentials MACE-MPA-0, PET-MAD, PET-OMat and PET-OMATPES, relaxation in each (70 atoms): 1.8 min on 4 vCPUs (AMD EPYC)", "time_is_shared_with": ["PET-MAD"]}], "the local density approximation": [{"method": "LDA", "program": "our DFT code", "values": {"volume": 13.71, "a": 5.316, "c": 11.643}, "vCPU_hours": 0.05, "longest_run": "Our DFT code, LDA single point (12 atoms, 75 k-points, spin-polarised): 14 s on 4 vCPUs (Intel Xeon)"}], "GGAs": [{"method": "AM05", "program": "VASP 6.6.1", "values": {"volume": 14.66, "a": 5.411, "c": 12.016}}, {"method": "BLYP", "program": "our DFT code", "values": {"volume": 15.7, "a": 5.524, "c": 12.354}, "vCPU_hours": 0.043, "longest_run": "Our DFT code, BLYP relaxation (12 atoms, 75 k-points, 9 steps): 17 s on 4 vCPUs (Intel Xeon)"}, {"method": "PBE", "program": "VASP 6.6.1", "values": {"volume": 15.17, "a": 5.465, "c": 12.194}}, {"method": "PBE", "program": "our DFT code", "values": {"volume": 15.16, "a": 5.464, "c": 12.19}, "vCPU_hours": 0.033, "longest_run": "Our DFT code, PBE relaxation (12 atoms, 75 k-points, 7 steps): 13 s on 4 vCPUs (Intel Xeon)"}, {"method": "PBEsol", "program": "our DFT code", "values": {"volume": 14.36, "a": 5.382, "c": 11.903}, "vCPU_hours": 0.057, "longest_run": "Our DFT code, PBEsol relaxation (12 atoms, 75 k-points, 6 steps): 28 s on 4 vCPUs (Intel Xeon)"}, {"method": "PBEsol", "program": "VASP 6.6.1", "values": {"volume": 14.39, "a": 5.385, "c": 11.907}}, {"method": "revPBE", "program": "our DFT code", "values": {"volume": 15.78, "a": 5.525, "c": 12.405}, "vCPU_hours": 0.068, "longest_run": "Our DFT code, revPBE relaxation (12 atoms, 75 k-points, 7 steps): 35 s on 4 vCPUs (Intel Xeon)"}, {"method": "RPBE", "program": "our DFT code", "values": {"volume": 16.0, "a": 5.545, "c": 12.484}, "vCPU_hours": 0.037, "longest_run": "Our DFT code, RPBE relaxation (12 atoms, 75 k-points, 8 steps): 15 s on 4 vCPUs (Intel Xeon)"}], "GGAs with dispersion forces": [{"method": "BEEF-vdW", "program": "VASP 6.6.1", "values": {"volume": 15.47, "a": 5.493, "c": 12.309}}, {"method": "optB86b-vdW", "program": "VASP 6.6.1", "values": {"volume": 14.61, "a": 5.406, "c": 11.999}}, {"method": "optB88-vdW", "program": "VASP 6.6.1", "values": {"volume": 14.74, "a": 5.42, "c": 12.04}}, {"method": "PBE+D3", "program": "our DFT code", "values": {"volume": 14.72, "a": 5.416, "c": 12.041}, "vCPU_hours": 0.03, "longest_run": "Our DFT code, PBE+D3 relaxation (12 atoms, 75 k-points, 5 steps): 9 s on 4 vCPUs (Intel Xeon)"}, {"method": "rev-vdW-DF2", "program": "VASP 6.6.1", "values": {"volume": 14.66, "a": 5.412, "c": 12.014}}, {"method": "revPBE+D3", "program": "our DFT code", "values": {"volume": 14.86, "a": 5.429, "c": 12.103}, "vCPU_hours": 0.032, "longest_run": "Our DFT code, revPBE+D3 relaxation (12 atoms, 75 k-points, 5 steps): 9 s on 4 vCPUs (Intel Xeon)"}, {"method": "rVV10", "program": "VASP 6.6.1", "values": {"volume": 14.91, "a": 5.443, "c": 12.076}}, {"method": "vdW-DF-cx", "program": "VASP 6.6.1", "values": {"volume": 14.49, "a": 5.395, "c": 11.951}}, {"method": "vdW-DF2", "program": "VASP 6.6.1", "values": {"volume": 15.66, "a": 5.526, "c": 12.306}}, {"method": "vdW-DF3-opt2", "program": "VASP 6.6.1", "values": {"volume": 14.54, "a": 5.4, "c": 11.97}}], "meta-GGAs": [{"method": "LAK", "program": "VASP 6.6.1", "values": {"volume": 14.86, "a": 5.436, "c": 12.073}}, {"method": "MS2", "program": "VASP 6.6.1", "values": {"volume": 14.6, "a": 5.407, "c": 11.982}}, {"method": "revTPSS", "program": "VASP 6.6.1", "values": {"volume": 14.72, "a": 5.426, "c": 12.002}}, {"method": "r²SCAN", "program": "our DFT code", "values": {"volume": 14.62, "a": 5.411, "c": 11.987}, "vCPU_hours": 0.05, "longest_run": "Our DFT code, r²SCAN single point (12 atoms, 75 k-points, spin-polarised): 14 s on 4 vCPUs (Intel Xeon)"}, {"method": "r²SCAN", "program": "VASP 6.6.1", "values": {"volume": 14.63, "a": 5.412, "c": 11.982}}, {"method": "r²SCAN", "program": "ABINIT 10.8.3", "values": {"volume": 14.61, "a": 5.411, "c": 11.975}}, {"method": "r²SCAN+D3", "program": "our DFT code", "values": {"volume": 14.43, "a": 5.39, "c": 11.921}, "vCPU_hours": 0.067, "longest_run": "Our DFT code, r²SCAN+D3 relaxation (12 atoms, 75 k-points, 5 steps): 18 s on 4 vCPUs (Intel Xeon)"}, {"method": "r²SCAN+D4", "program": "our DFT code", "values": {"volume": 14.47, "a": 5.394, "c": 11.933}, "vCPU_hours": 0.078, "longest_run": "Our DFT code, r²SCAN+D4 relaxation (12 atoms, 75 k-points, 5 steps): 38 s on 4 vCPUs (Intel Xeon)"}, {"method": "r²SCAN+rVV10", "program": "our DFT code", "values": {"volume": 14.37, "a": 5.385, "c": 11.894}, "vCPU_hours": 0.19, "longest_run": "Our DFT code, r²SCAN+rVV10 relaxation (12 atoms, 75 k-points, 7 steps): 30 s on 16 vCPUs (AMD EPYC)"}, {"method": "SCAN", "program": "VASP 6.6.1", "values": {"volume": 14.41, "a": 5.391, "c": 11.902}}], "functionals with a Hubbard U": [{"method": "PBE+U", "program": "our DFT code", "values": {"volume": 15.17, "a": 5.468, "c": 12.171}, "vCPU_hours": 0.047, "longest_run": "Our DFT code, PBE+U relaxation (12 atoms, 75 k-points, 6 steps): 14 s on 4 vCPUs (Intel Xeon)"}], "hybrid functionals": [{"method": "B3LYP", "program": "our DFT code", "values": {"volume": 15.21, "a": 5.472, "c": 12.189}, "vCPU_hours": 0.66, "longest_run": "Our DFT code, B3LYP relaxation (12 atoms, 16 k-points, 6 steps): 1.7 min on 16 vCPUs (Intel Xeon)"}, {"method": "HSE06", "program": "our DFT code", "values": {"volume": 14.76, "a": 5.421, "c": 12.056}, "vCPU_hours": 0.29, "longest_run": "Our DFT code, HSE06 relaxation (12 atoms, 16 k-points, 5 steps): 36 s on 16 vCPUs (Intel Xeon)"}, {"method": "HSE06", "program": "VASP 6.6.1", "values": {"volume": 14.78, "a": 5.423, "c": 12.062}}, {"method": "HSE06+D3", "program": "our DFT code", "values": {"volume": 14.25, "a": 5.368, "c": 11.873}, "vCPU_hours": 0.42, "longest_run": "Our DFT code, r²SCAN+rVV10 relaxation (12 atoms, 75 k-points, 7 steps): 30 s on 16 vCPUs (AMD EPYC)"}, {"method": "HSEsol", "program": "our DFT code", "values": {"volume": 14.18, "a": 5.362, "c": 11.837}, "vCPU_hours": 0.69, "longest_run": "Our DFT code, HSEsol relaxation (12 atoms, 16 k-points, 6 steps): 77 s on 16 vCPUs (Intel Xeon)"}, {"method": "PBE0", "program": "our DFT code", "values": {"volume": 14.73, "a": 5.418, "c": 12.043}, "vCPU_hours": 0.87, "longest_run": "Our DFT code, PBE0 single point with band energies (12 atoms, 32 k-points, bands at 2 k-points): 2.4 min on 16 vCPUs (Intel Xeon)"}, {"method": "r²SCAN0", "program": "our DFT code", "values": {"volume": 14.42, "a": 5.389, "c": 11.919}, "vCPU_hours": 0.58, "longest_run": "Our DFT code, r²SCAN0 relaxation (12 atoms, 16 k-points, 5 steps): 95 s on 16 vCPUs (Intel Xeon)"}, {"method": "r²SCANh", "program": "our DFT code", "values": {"volume": 14.51, "a": 5.401, "c": 11.938}, "vCPU_hours": 0.44, "longest_run": "Our DFT code, r²SCANh single point with band energies (12 atoms, 32 k-points, bands at 2 k-points): 58 s on 16 vCPUs (Intel Xeon)"}]}, "without_a_value": [{"methods": ["r²SCAN-L in VASP"], "why": "Our set-up doesn't run it."}, {"methods": ["OFR2 in VASP"], "why": "Our set-up doesn't run it."}]}